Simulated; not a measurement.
{"formula": "Ag6AuBi", "space_group": "P4/mmm", "property": "orbital make-up of the electronic states", "method": {"name": "r²SCAN, with Löwdin's projections of the states", "program": "our DFT code", "known_error": "In our tests on 61 crystals, our DFT code and VASP agreed within 0.05 eV on a centre and 1 point on a share nine times in ten, but another choice of orbitals often changes a share by 10 to 60% of itself, and typically moves a centre by 0.1 eV, or by 0.3 for an early metal's d and 0.7 for a metal's p."}, "notes": ["Our DFT code projects the states on free atoms' orbitals, made orthogonal by Löwdin's method, and our own script averages over energy, so counts and shares are approximate.", "A shell's centre is the mean energy of the middle 80% of its filled states, over all its element's atoms, and its marks are the means around their 10% and 90% points. Its count includes its share of the bonds, so a formally empty shell has one too.", "Energies are from the Fermi level, and states are counted down to −12 eV, or −17 for Bi 6s and Bi 6p. A shell may have gaps between its marks, so its centre is a mean and needn't be a level. Weight in a distant band can pull a mark far out, and the centre too.", "Densities of states are of both spins, and are converged to about 5%, except beside narrow peaks and in dips. Those at the Fermi level are averaged over about 0.1 eV, so beside a steep edge they take in its tail.", "These states are calculated without spin–orbit coupling, which would split Au 5d and Bi 6p."], "caution": "Some of these results are doubtful; see the notes after them.", "structure": {"cell": {"a": 4.257, "c": 8.336}, "sites": [["Ag", "1a", 0, 0, 0], ["Ag", "1b", 0, 0, 0.5], ["Ag", "4i", 0, 0.5, 0.2331], ["Au", "1c", 0.5, 0.5, 0], ["Bi", "1d", 0.5, 0.5, 0.5]], "relaxed_in": "r²SCAN", "starting_structure": "a calculated one from the Alexandria database"}, "values": {"filled_shells": {"Ag 4d": {"electrons_per_atom": 9.9, "centre_eV": -4.76, "lower_mark_eV": -6.0, "upper_mark_eV": -3.4}, "Au 5d": {"electrons_per_atom": 9.8, "centre_eV": -4.28, "lower_mark_eV": -6.1, "upper_mark_eV": -3.0}, "Bi 6s": {"electrons_per_atom": 1.9, "centre_eV": -11.13, "lower_mark_eV": -12.2, "upper_mark_eV": -3.6}, "Bi 6p": {"electrons_per_atom": 3.8, "centre_eV": -3.36, "lower_mark_eV": -6.3, "upper_mark_eV": -0.5}}, "states_at_the_fermi_level_per_eV_per_atom": 0.27, "mean_states_per_eV_per_atom_in_ranges_from_the_fermi_level": {"−1.5 to 0 eV": 0.29, "−0.3 to 0 eV": 0.29, "0 to 0.3 eV": 0.27, "0 to 1.5 eV": 0.26}, "shares_at_the_fermi_level_percent": {"Bi 6p": 27, "Ag 4d": 12, "Au 5d": 3, "Bi 6s": 1, "the rest": 56}, "states_at_the_fermi_level_per_eV_per_atom_of_its_element": {"Ag 4d": 0.042, "Au 5d": 0.073, "Bi 6s": 0.029, "Bi 6p": 0.59}}, "ground_state": {"method": "r²SCAN", "program": "our DFT code", "energy_above_hull_meV_per_atom": 62, "magnetic_order": "none"}, "notes_on_the_results": {"notes": ["Within 1.5 eV of the Fermi level the density of states, per eV and atom and averaged over about 0.1 eV, is highest (0.32) at −0.70 eV. Within 1.5 eV of the Fermi level it is lowest (0.22) at the upper end of that range.", "The rest of the states lies in shells that aren't named, such as most elements' outer s, or in no orbital, as between the atoms. At the Fermi level it is so large that the named shells are a poor description. Most metals' empty p shells aren't projected on, so their neighbours' counts and shares take in part of that weight."]}, "run_times": {"this_property": ["Our DFT code, r²SCAN single point with density of states (8 atoms, 320 k-points, 2,048-point k-mesh for the density of states): 16 s on 16 vCPUs (AMD EPYC)."]}}